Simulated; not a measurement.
{"formula": "RuSeS", "space_group": "Fdd2", "property": "band gap", "method": {"name": "HSE06, without phonons or spin–orbit coupling, but for the values that name the coupling", "program": "dft", "known_error": "In our tests on 13 compounds of Ru, Rh or Os without moments, to which it gave under 2.3 eV, HSE06's gap was always wider than the measured one, by 0.35 eV on average."}, "notes": ["HSE06's band edges were sought on its k-mesh, at points where the ground state's bands lie at or near their edges, and where its own levels pointed to a narrower gap. So a place that symmetry doesn't fix is usually taken from those bands, and is only rough.", "Coordinates of k are in the reciprocal axes of the conventional cell."], "caution": "The crystal's structure or ground state is in some doubt; see the notes after the results.", "values": {"band_gap_eV": 1.43, "gap_type": "indirect", "valence_top_at": "near k = (0.85, 0.01, 0.02)", "conduction_bottom_at": "Γ", "least_direct_gap_eV": 1.93, "least_direct_gap_at": "Γ", "band_gap_with_spin_orbit_eV": 1.42}, "structure": {"cell": {"a": 9.493, "b": 11.652, "c": 7.342}, "sites": [["Ru", "16b", 0.0038, 0.244, 0], ["Se", "16b", 0.1021, 0.0652, 0.5001], ["S", "16b", 0.1026, 0.0585, 0.9997]], "relaxed_in": "r²SCAN", "starting_structure": "a calculated one from the Alexandria database"}, "ground_state": {"method": "r²SCAN", "program": "dft", "energy_above_hull_meV_per_atom": 64, "band_gap_eV": 0.81, "magnetic_order": "none"}, "notes_on_the_results": {"notes": ["The gap with spin–orbit coupling is HSE06's, less the 0.01 eV that the coupling takes from the gap in r²SCAN on this structure.", "The remaining notes are on the crystal's structure and ground state.", "Another structure of this formula, one from the Materials Project in space group P2_13, lies 45 meV per atom below the crystal."]}, "run_times": {"this_property": ["HSE06 single point with band energies (12 atoms, 105 k-points, bands at 8 k-points): 44 s on 16 vCPUs (AMD EPYC).", "r²SCAN+SOC single point with band energies (12 atoms, 72 k-points, with a search for the band edges over many further k-points): 46 s on 16 vCPUs (AMD EPYC).", "Together these used 24 vCPU-minutes.", "Of these, the runs added for a study of the band edges with spin–orbit coupling (methods run: r²SCAN+SOC) used 12 vCPU-minutes.", "A calculation may also rest on runs that weren't added for it."]}}